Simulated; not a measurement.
{"series": "Binding of I⁻, to give M(III) with 2 × iodide, at a net charge of +1", "what_changes": "the element M", "about": "These values are gathered from the members' own records, and the series may have further members that aren't given here. A pair of members is compared in the methods that have both. The methods disagree on it if two put it in opposite orders, each by more than any stated margin, and it's otherwise too close to tell if one is within that margin. Signs are counted likewise. A percentage is null where the mean size is within the margin. Agreement between methods doesn't show that they're right.", "quantities": [{"quantity": "log₁₀ K of binding, with 12 outer waters", "methods_and_checks": ["Single points in def2-TZVPD and SMD water, with any CCSD(T) in a local approximation (DLPNO) and near its basis limit, on B3LYP-D4's structures and vibrations of the lowest forms that a learned potential proposed, at 25 °C. Any CCSD(T) has ωB97M-V's outer waters. All methods share their arrangements, which scatter by about 6 kJ/mol a solute, so small differences between members may be chance. Against 553 binding constants that were measured, or follow from measured constants, ωB97M-V's values with 12 outer waters were 2.5 powers of ten off on average (50% of their mean size), with a mean error of +1.8. The other methods' average misses were: PBE0-D3(BJ) 3.3, r²SCAN-D4 2.9, CCSD(T) 2.5 (on 131). Between like-charged cases that differ only in the ion or the ligand, the 2741 changes were off by 67% of their measured mean size, and 92% of the 1754 of a power of ten or more had the right sign. Within one oxidation state, the 2708 changes were off by 67% of their measured mean size, and 92% of the 1736 of a power of ten or more had the right sign. The check of ωB97M-V, whose marks were 2 powers of ten, 50% and 85%, was missed."], "members": [{"member": "Fe", "note": "[FeI(H₂O)₅]²⁺ + I⁻ ⇌ [FeI₂(H₂O)₄]⁺ + H₂O.", "ωB97M-V": -4.8, "PBE0-D3(BJ)": -4.5, "r²SCAN-D4": -4.5}, {"member": "Ga", "note": "[GaI(H₂O)₅]²⁺ + I⁻ ⇌ [GaI₂(H₂O)₄]⁺ + H₂O.", "ωB97M-V": -5.2, "PBE0-D3(BJ)": -4.1, "r²SCAN-D4": -5.1, "CCSD(T)": -4.1}, {"member": "Ru", "note": "[RuI(H₂O)₅]²⁺ + I⁻ ⇌ [RuI₂(H₂O)₄]⁺ + H₂O.", "ωB97M-V": 1.1, "PBE0-D3(BJ)": 3.2, "r²SCAN-D4": 2.4}, {"member": "In", "note": "[InI(H₂O)₅]²⁺ + I⁻ ⇌ [InI₂(H₂O)₄]⁺ + H₂O.", "ωB97M-V": -0.6, "PBE0-D3(BJ)": 0.6, "r²SCAN-D4": 0.0, "CCSD(T)": 0.3}], "agreement": {"margin": 0.5, "all methods": {"on_each_member's_sign": {"agree": 3, "disagree": 1}, "on_each_pair's_order": {"agree": 5, "disagree": 0, "too_close_to_tell": 1}}, "PBE0-D3(BJ) against ωB97M-V": {"on_each_member's_sign": {"agree": 3, "disagree": 1}, "on_each_pair's_order": {"agree": 5, "disagree": 0, "too_close_to_tell": 1}, "mean_difference": 1.18, "mean_absolute_difference_as_percent_of_the_mean_size": 40.2, "mean_absolute_difference_in_changes_between_members_as_percent_of_their_mean_size": 23.8}, "r²SCAN-D4 against ωB97M-V": {"on_each_member's_sign": {"agree": 3, "disagree": 0, "too_close_to_tell": 1}, "on_each_pair's_order": {"agree": 5, "disagree": 0, "too_close_to_tell": 1}, "mean_difference": 0.575, "mean_absolute_difference_as_percent_of_the_mean_size": 19.7, "mean_absolute_difference_in_changes_between_members_as_percent_of_their_mean_size": 16.9}, "CCSD(T) against ωB97M-V": {"on_each_member's_sign": {"agree": 1, "disagree": 0, "too_close_to_tell": 1}, "on_each_pair's_order": {"agree": 1, "disagree": 0}, "mean_difference": 1.0, "mean_absolute_difference_as_percent_of_the_mean_size": 34.5, "mean_absolute_difference_in_changes_between_members_as_percent_of_their_mean_size": 4.3}}}, {"quantity": "log₁₀ K of binding, with no outer waters", "methods_and_checks": ["Single points in def2-TZVPD and SMD water, with any CCSD(T) in a local approximation (DLPNO) and near its basis limit, on B3LYP-D4's structures and vibrations of the lowest forms that a learned potential proposed, at 25 °C. Each species' form was chosen by ωB97M-V, allowing for outer waters, and so needn't be its lowest without them, or in another method. Against 553 binding constants that were measured, or follow from measured constants, ωB97M-V's values with no outer waters were 9.3 powers of ten off on average (185% of their mean size), with a mean error of +9.3. The other methods' average misses were: PBE0-D3(BJ) 10.0, r²SCAN-D4 10.1, LC-ωPBE-D3(BJ) 10.4, CCSD(T) 9.1 (on 188). Between like-charged cases that differ only in the ion or the ligand, the 2741 changes were off by 121% of their measured mean size, and 93% of the 1754 of a power of ten or more had the right sign. Within one oxidation state, the 2708 changes were off by 120% of their measured mean size, and 93% of the 1736 of a power of ten or more had the right sign. The check of ωB97M-V, whose marks were 2 powers of ten, 50% and 85%, was missed."], "members": [{"member": "Fe", "note": "[FeI(H₂O)₅]²⁺ + I⁻ ⇌ [FeI₂(H₂O)₄]⁺ + H₂O.", "ωB97M-V": 5.7, "PBE0-D3(BJ)": 7.2, "r²SCAN-D4": 7.0, "LC-ωPBE-D3(BJ)": 7.3}, {"member": "Ga", "note": "[GaI(H₂O)₅]²⁺ + I⁻ ⇌ [GaI₂(H₂O)₄]⁺ + H₂O.", "ωB97M-V": 1.8, "PBE0-D3(BJ)": 3.1, "r²SCAN-D4": 1.9, "LC-ωPBE-D3(BJ)": 2.4, "CCSD(T)": 2.9}, {"member": "Ru", "note": "[RuI(H₂O)₅]²⁺ + I⁻ ⇌ [RuI₂(H₂O)₄]⁺ + H₂O.", "ωB97M-V": 8.0, "PBE0-D3(BJ)": 9.8, "r²SCAN-D4": 8.7, "LC-ωPBE-D3(BJ)": 9.4}, {"member": "In", "note": "[InI(H₂O)₅]²⁺ + I⁻ ⇌ [InI₂(H₂O)₄]⁺ + H₂O.", "ωB97M-V": 7.1, "PBE0-D3(BJ)": 8.5, "r²SCAN-D4": 7.7, "LC-ωPBE-D3(BJ)": 7.7, "CCSD(T)": 8.1}], "agreement": {"margin": 0.5, "all methods": {"on_each_member's_sign": {"agree": 4, "disagree": 0}, "on_each_pair's_order": {"agree": 5, "disagree": 0, "too_close_to_tell": 1}}, "PBE0-D3(BJ) against ωB97M-V": {"on_each_member's_sign": {"agree": 4, "disagree": 0}, "on_each_pair's_order": {"agree": 6, "disagree": 0}, "mean_difference": 1.5, "mean_absolute_difference_as_percent_of_the_mean_size": 26.5, "mean_absolute_difference_in_changes_between_members_as_percent_of_their_mean_size": 8.0}, "r²SCAN-D4 against ωB97M-V": {"on_each_member's_sign": {"agree": 4, "disagree": 0}, "on_each_pair's_order": {"agree": 6, "disagree": 0}, "mean_difference": 0.675, "mean_absolute_difference_as_percent_of_the_mean_size": 11.9, "mean_absolute_difference_in_changes_between_members_as_percent_of_their_mean_size": 18.5}, "LC-ωPBE-D3(BJ) against ωB97M-V": {"on_each_member's_sign": {"agree": 4, "disagree": 0}, "on_each_pair's_order": {"agree": 5, "disagree": 0, "too_close_to_tell": 1}, "mean_difference": 1.05, "mean_absolute_difference_as_percent_of_the_mean_size": 18.6, "mean_absolute_difference_in_changes_between_members_as_percent_of_their_mean_size": 19.0}, "CCSD(T) against ωB97M-V": {"on_each_member's_sign": {"agree": 2, "disagree": 0}, "on_each_pair's_order": {"agree": 1, "disagree": 0}, "mean_difference": 1.05, "mean_absolute_difference_as_percent_of_the_mean_size": 23.6, "mean_absolute_difference_in_changes_between_members_as_percent_of_their_mean_size": 1.9}}}, {"quantity": "the product's shortest bond from the centre to that ligand, in Å", "methods_and_checks": ["B3LYP-D4 in C-PCM water, with no outer waters. Each species' form was chosen by ωB97M-V, allowing for outer waters, and so needn't be its lowest without them, or in another method."], "members": [{"member": "Fe", "note": "In [FeI₂(H₂O)₄]⁺.", "B3LYP-D4": 2.63}, {"member": "Ga", "note": "In [GaI₂(H₂O)₄]⁺.", "B3LYP-D4": 2.656}, {"member": "Ru", "note": "In [RuI₂(H₂O)₄]⁺.", "B3LYP-D4": 2.753}, {"member": "In", "note": "In [InI₂(H₂O)₄]⁺.", "B3LYP-D4": 2.784}]}]}